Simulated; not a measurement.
{"formula": "Ti6CrBi2", "space_group": "P-62m", "property": "Bader charges", "method": {"name": "r²SCAN, with Bader's analysis of the density", "program": "our DFT code", "known_error": "In our tests on over 100 crystals, our DFT code's and VASP's mean charges of an element differed by 0.01 e in the median, and by about 0.3 e at most, in perchlorates, where our DFT code's match a calculation with all the electrons."}, "notes": ["A Bader charge is not an oxidation state: in a salt it's usually smaller, and in an alloy it also counts how the atoms share the space.", "Our own script averages the atoms' charges, and gives any maximum of the density on a bond between two like atoms of a non-metal or metalloid to those atoms.", "Electrons between the atoms, as in an electride, count as an atom's unless the density has a maximum there.", "The values leave out spin–orbit coupling.", "The remaining notes are on the crystal's structure and ground state.", "r²SCAN puts the magnetic metals Cr, Fe and Co too low in energy beside many of their compounds, so one that has been made can seem unstable, most of all where that element is among its competing phases.", "A non-collinear magnetic order, of which none was calculated, may be lower.", "r²SCAN can give a metal moments that are too large, or that the real one lacks, and can choose the wrong order."], "caution": "The crystal's structure or ground state is in some doubt; see the notes after the results.", "structure": {"cell": {"a": 7.493, "c": 3.481}, "sites": [["Ti", "3f", 0.3684, 0, 0], ["Ti", "3g", 0.7605, 0, 0.5], ["Cr", "1a", 0, 0, 0], ["Bi", "2d", "1/3", "2/3", 0.5]], "relaxed_in": "r²SCAN", "starting_structure": "a calculated one from the Open Quantum Materials Database"}, "values": {"mean_charges_e": {"Ti": 0.88, "Cr": -2.11, "Bi": -1.6}, "mean_basin_volumes_Å3": {"Ti": 13.8, "Cr": 22.9, "Bi": 31.9}}, "ground_state": {"method": "r²SCAN", "program": "our DFT code", "energy_above_hull_meV_per_atom": 77, "magnetic_order": "antiferromagnetic"}, "notes_on_the_results": {"notes": ["The remaining notes are on the crystal's structure and ground state.", "In its magnetic order, a distortion strains the crystal by up to 0.4% and shifts atoms by up to 0.03 Å, which is averaged out in the structure that is given."]}, "run_times": {"this_property": ["Our DFT code, r²SCAN single point with Bader charges (18 atoms, 245 k-points, spin-polarised): 1.8 min on 16 vCPUs (AMD EPYC)."]}}